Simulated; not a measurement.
{"formula": "CaTiN2", "space_group": "R-3m", "property": "orbital make-up of the electronic states", "method": {"name": "r²SCAN, with Löwdin's projections of the states", "program": "our DFT code", "known_error": "In our tests on 61 crystals, our DFT code and VASP agreed within 0.05 eV on a centre and 1 point on a share nine times in ten, but another choice of orbitals often changes a share by 10 to 60% of itself, and typically moves a centre by 0.1 eV, or by 0.3 for an early metal's d and 0.7 for a metal's p."}, "notes": ["Our DFT code projects the states on free atoms' orbitals, made orthogonal by Löwdin's method, and our own script averages over energy, so counts and shares are approximate.", "A shell's centre is the mean energy of the middle 80% of its filled states, over all its element's atoms, and its marks are the means around their 10% and 90% points. Its count includes its share of the bonds, so a formally empty shell has one too.", "What a shell has below the lowest energy that is counted, as in the 2s bands of N, O and F, is left out, so its count can be short.", "Energies are from the valence-band top, and states are counted down to −12 eV. A shell may have gaps between its marks, so its centre is a mean and needn't be a level. Weight in a distant band can pull a mark far out, and the centre too.", "The shares of the highest filled and the lowest empty state are means over any states that are degenerate with them. Those within 0.3 eV can differ, since a flatter band nearby can outweigh that state.", "The rest of the states lies in shells that aren't named, such as most elements' outer s, or in no orbital, as between the atoms. Most metals' empty p shells aren't projected on, so their neighbours' counts and shares take in part of that weight.", "The empty d shell of Ca is projected on for the shares, and not for the counts.", "The d shell of Ca is wide enough to take in part of the neighbours' states, so its weight in the filled states can be too high."], "caution": "The crystal's structure or ground state is in some doubt; see the notes after the results.", "values": {"filled_shells": {"Ti 3d": {"electrons_per_atom": 2.2, "centre_eV": -3.12, "lower_mark_eV": -4.4, "upper_mark_eV": -1.8}, "N 2p": {"electrons_per_atom": 4.4, "centre_eV": -2.7, "lower_mark_eV": -4.2, "upper_mark_eV": -1.1}}, "shares_within_0.3_eV_of_the_valence_band_top_percent": {"N 2p": 91, "Ti 3d": 5, "Ca 3d": 2, "the rest": 2}, "shares_within_0.3_eV_of_the_conduction_band_bottom_percent": {"Ti 3d": 59, "Ca 3d": 30, "N 2p": 9, "the rest": 2}, "shares_of_the_highest_filled_state_percent": {"N 2p": 98, "the rest": 2}, "shares_of_the_lowest_empty_state_percent": {"Ti 3d": 60, "Ca 3d": 34, "N 2p": 4, "the rest": 2}}, "structure": {"cell": {"a": 3.124, "c": 16.346}, "sites": [["Ca", "3a", 0, 0, 0], ["Ti", "3b", 0, 0, 0.5], ["N", "6c", 0, 0, 0.235]], "relaxed_in": "r²SCAN", "starting_structure": "a calculated one from the Alexandria database"}, "ground_state": {"method": "r²SCAN", "program": "our DFT code", "energy_above_hull_meV_per_atom": 35, "magnetic_order": "none"}, "notes_on_the_results": {"notes": ["The remaining notes are on the crystal's structure and ground state.", "The crystal lies 35 meV per atom above another structure of this formula, a measured one (COD 4002732) in space group Pmmn.", "In r²SCAN, a gap as narrow as this crystal's is often half the real one, or less."]}, "run_times": {"this_property": ["Our DFT code, r²SCAN single point with density of states, 2 runs (4 atoms, 11×11×11 k-mesh, 21×21×21 k-mesh for the density of states): 36 to 37 s each on 4 vCPUs (Intel Xeon).", "Of these, the runs added for the analysis of the shells (methods run: r²SCAN) used 2.5 vCPU-minutes.", "Of these, the runs added for the analysis of the band edges (methods run: r²SCAN) used 2.4 vCPU-minutes.", "A calculation may also rest on runs that weren't added for it."]}}